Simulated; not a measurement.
{"property": "adsorption energy beyond DFT", "adsorbate": "SiMe3(NMe2)", "adsorbate_name": "(dimethylamino)trimethylsilane", "adsorbate_formula": "C5H15NSi", "surface": "Ru(0001), with a quarter layer of O in hcp hollows (2×2)", "series": ["Adsorption of trimethylsilyl compounds, Me3SiX, on Ru(0001), with a quarter layer of O in hcp hollows (2×2), changing the group X", "Adsorption of SiMe3(NMe2) on metals with adsorbed O, changing the metal, with its usual cover of O", "Adsorption of SiMe3(NMe2) on the metals, nitrides and oxides that meet in selective deposition, changing the surface", "Adsorption of SiMe3(NMe2) on Ru(0001), changing how the surface is ended"], "definition": "The energy of the slab with one adsorbate, less those of the relaxed clean slab and the free adsorbate, so that a negative one means binding. It has no zero-point, thermal or spin–orbit term.", "slab": "The slab was cut from the bulk crystal, with 4 atomic layers. The lowest 2 are held at the bulk's places. Its cell has 64 Ru and 4 O, and one adsorbate on one side, which is 0.99 per nm².", "structures": "A value beyond DFT is from single points on r²SCAN+rVV10's lattice and structures, and not at its own minimum. The structure with the adsorbate is the lowest found in which it stays whole, from poses that learned potentials proposed. 1 of its H is bonded to 1 Ru of the surface.", "methods": {"RPA": "Exact exchange and the RPA's correlation on PBEsol's orbitals, with PAW, cutoffs of 570 eV for the orbitals and 200 eV for the response, and the DFT code's own corrections for that cutoff and for the mesh. It takes the whole slab, without spin, in a cell 26 Å high, with a shifted 2×2 mesh, and the free adsorbate in a box. The slab has Fermi–Dirac smearing of 0.1 eV.", "the functionals": "Plane-wave PAW DFT, with a dipole correction and Gaussian smearing of 0.2 eV, extrapolated to none. r²SCAN+rVV10 relaxed the slabs at a cutoff of 570 eV with a shifted 2×2 mesh, and their energies are single points with a shifted 3×3 mesh. rev-vdW-DF2 and vdW-DF2 each relaxed the lowest structure and its references again, with no search of its own (so a looser form may be lower in it) and with the slab scaled to its own lattice, at 510 eV (570 for vdW-DF2). The free adsorbate is in a box, at Γ with 0.01 eV of smearing, relaxed from a conformer that the learned potential OrbMol chose. The DFT code's cutoffs are the middle of a smooth edge, and its single points have its search for lower electronic states. The slab's runs have no spin."}, "known_errors": {"beyond DFT": "This sort of face and adsorbate is unchecked against measurements. Against 16 measured energies of NH₃ and small organic molecules on Cu, Ag, Au and Pt, RPA erred by 0.12 eV (18%) on average, and missed our marks for changes between like cases; r²SCAN+rVV10 erred by 0.22 eV (31%) in the same cases. In tests of convergence alone, a finer mesh or a higher response cutoff moved the RPA by 0.01 eV (1%) on average.", "the functionals": "This sort of face wasn't checked against measurements. On others r²SCAN+rVV10 mostly bound small adsorbates too strongly, with mean errors of 23% for atoms, radicals and CO on bare metals, 31% for other molecules there and 41% on bare conducting compounds. Against the RPA on its own structures, on Cu, Ru, Mo and TiN, r²SCAN+rVV10 bound molecules more strongly by 0.42 eV on average (44%, in 38 cases), and atoms and radicals by 0.45 eV (12%, in 17). rev-vdW-DF2 did so by 21% and 13%. In 70 random cases, two searches that were at least as thorough as this one differed by over 0.05 eV in five (by up to 1.2 eV, or about 50%), and in a sixth only one of them found a minimum with the molecule whole. So a lower structure is missed in a few per cent or more. In 25 cases, 1.3 to 2 times the area moved the energy by 0.02 eV on average (1%), and 0.19 at most. On ten metallic faces two more held layers moved CO's and O's energies by 0.06 eV on average (2%), and by 0.13 at most."}, "adsorption_energy_eV": {"RPA": -0.75, "r²SCAN+rVV10": -1.21, "rev-vdW-DF2": -1.04, "vdW-DF2": -0.75}, "agreement": "All the methods agree on the sign.", "structure": {"about": "In Å, from the slab's nearest atom, with z along the outward normal.", "cell_ang": [[10.788, 0.0, 0.0], [-5.394, 9.343, 0.0], [0.0, 0.0, 28.0]], "adsorbate": ["Si -1.00 -1.26 3.78", "C -0.12 -1.41 5.42", "H 0.95 -1.61 5.31", "H -0.22 -0.48 5.98", "H -0.55 -2.21 6.04", "C -0.04 -0.05 2.73", "H 0.21 0.89 3.23", "H -0.73 0.25 1.89", "H 0.89 -0.50 2.38", "C -2.74 -0.69 4.13", "H -3.35 -0.58 3.24", "H -2.69 0.28 4.63", "H -3.25 -1.37 4.82", "C 0.30 -3.54 3.21", "N -0.95 -2.83 2.93", "C -2.09 -3.72 3.16", "H 1.16 -2.91 2.99", "H 0.37 -4.44 2.60", "H 0.35 -3.86 4.26", "H -3.03 -3.20 2.96", "H -2.11 -4.11 4.19", "H -2.03 -4.59 2.49"], "nearest_atoms_of_the_slab": ["Ru 0.00 0.00 0.00", "O 0.00 -6.25 1.20", "O -2.75 -1.52 1.16", "O 2.70 -1.56 1.21", "Ru 0.02 -4.61 0.03", "Ru -2.70 -4.68 -0.02", "Ru -2.72 0.10 0.03", "Ru -1.24 -2.41 0.16", "Ru -1.43 2.30 0.05", "O 0.01 3.10 1.20", "Ru 2.71 0.08 0.05", "Ru 1.30 -2.40 0.03", "Ru -4.14 -2.38 0.04", "Ru 1.44 2.29 0.06", "Ru -1.43 -7.06 0.06", "Ru 2.70 -4.68 -0.05", "Ru 1.43 -7.06 0.06"]}, "run_times": ["the RPA on PBEsol's orbitals, in the DFT code (90 atoms): 257 s on one H100.", "the RPA on PBEsol's orbitals, in the DFT code (68 atoms): 215 s on one H200.", "the RPA on PBEsol's orbitals, for the free adsorbate, in the DFT code (22 atoms): 42 s on one H200."]}